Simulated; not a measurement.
{"formula": "HfTi3", "space_group": "P6_3/mmc", "property": "Bader charges", "method": {"name": "r²SCAN, with Bader's analysis of an all-electron density by linearised augmented plane waves (LAPW), on the structure that was relaxed by PAW", "program": "The DFT code, after a first analysis in the DFT code", "known_error": "LAPW is used since a first analysis by PAW showed a very flat density between the atoms. There a small change of the density can create, remove or multiply the electrons outside the atoms, and the DFT code warns that even a small error or strain can change an atom's charge by over 1 e. We give no figure for LAPW's own error, and these values are for one functional, one volume and one k-mesh, and for its default basis. A larger basis can still change or remove a faint maximum."}, "notes": ["A Bader charge is not an oxidation state: in a salt it's usually smaller, and in an alloy it also counts how the atoms share the space.", "Our own script averages the atoms' charges, and gives any maximum of the density on a bond between two like atoms of a non-metal or metalloid to those atoms.", "Electrons between the atoms, as in an electride, count as an atom's unless the density has a maximum there.", "The values leave out spin–orbit coupling."], "values": {"mean_charges_e": {"Hf": -0.73, "Ti": 0.27}, "mean_basin_volumes_Å3": {"Hf": 25.5, "Ti": 16.2}, "electrons_outside_the_atoms_per_formula_unit": 0.07}, "structure": {"cell": {"a": 6.027, "c": 4.727}, "sites": [["Hf", "2c", "1/3", "2/3", 0.25], ["Ti", "6h", 0.8386, 0.6772, 0.25]], "relaxed_in": "r²SCAN", "starting_structure": "a calculated one from the Materials Project"}, "ground_state": {"method": "r²SCAN", "program": "dft", "energy_above_hull_meV_per_atom": 44, "magnetic_order": "none"}, "notes_on_the_results": {"notes": ["The density has maxima away from the nuclei, whose 0.07 electrons per formula unit belong to no atom.", "Those maxima are faint: on the way to a nearby nucleus the density falls by at most 0.018%. The charges of a formula unit's atoms add up to the electrons outside the atoms, and so depend on them too.", "A run by PAW on the same build, with a cutoff of 700 eV, has 0.07 electrons per formula unit outside the atoms, and the same charges within 0.01 e."]}, "run_times": {"this_property": ["r²SCAN single point with Bader charges (8 atoms, 704 k-points): 65 s on 4 vCPUs (AMD EPYC).", "r²SCAN all-electron LAPW single point with Bader charges (8 atoms, 704 k-points): 61 s on 4 vCPUs (Intel Xeon).", "r²SCAN single point with Bader charges (8 atoms, 704 k-points, 700 eV cutoff): 25 s on 4 vCPUs (Intel Xeon).", "Together these used 10 vCPU-minutes."]}}